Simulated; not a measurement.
{"step": "CH2CO* → CH2C* + O*", "face": "Rh(100)", "about": "Part of a network of reactions for the thermal atomic layer deposition of Rh on itself. The slab was cut from the crystal at rev-vdW-DF2's lattice (a = 3.811 Å), and is 7.6 Å thick, with its lowest 60% of atoms held. In rev-vdW-DF2 its surface energy is 14% above that of the lowest face that was tried, (111). In rev-vdW-DF2's tests of this slab with Cl, CO and an adatom, a finer k-mesh than the energies' moved an energy of adsorption by up to 0.01 eV (0.6%), a wider cell (where the site was the same) by 0.007 eV (0.4%), and more held layers by 0.02 eV (1.1%), where the percentages are of those energies' mean size.", "method": "Plane-wave PAW DFT in our DFT code. rev-vdW-DF2 made the structures and vibrations, from starts that learned potentials proposed, and r²SCAN+rVV10, optB88-vdW and RPBE are single points on those structures. optB88-vdW is close kin to rev-vdW-DF2, so their agreement shows little, and RPBE has no dispersion, so it binds large fragments too weakly. A star marks what is adsorbed. Each fragment is alone in its cell on a clean face, where a film that grows is crowded and rough. Energies are electronic, with no zero-point energy unless they say so. The slab is Rh80, with its lowest 48 atoms held, in a cell of 1.16 nm² by 22.5 Å, with a dipole correction. Its k-mesh is 2×2 shifted for structures and 3×3 for energies, which are extrapolated from a Gaussian smearing of 0.2 eV. Each energy had a search for lower electronic states. rev-vdW-DF2's also tested for a magnet, and the other methods have spin only where it found one. Wavenumbers are with the slab held still, so by the reduced mass the stretch of a bond to one of its atoms is too low, by up to about half where that atom is much the lighter. Reactants and products are each at their lowest found, and apart, from runs that aren't among those timed here. Free molecules and solids were relaxed in rev-vdW-DF2 too, in cells and meshes of their own, and each method has one cutoff for them and the slab. Atoms count as bonded within 1.22 times the sum of their covalent radii plus 0.1 Å, and hollows of different stacking aren't told apart.", "search": "The learned potential PET-MAD began 18 scans and 40 guesses with the bonds half made, and refined the lowest, which it also tried at 24 other places. Another learned potential climbed from 32 copies of the lowest tops. DFT tried 1 of the lowest paths, and a lower one may exist. Moves between sites and conformers are taken to be faster than the step. One calculator jumped between all these structures, which is the likely cause of any warning on its trajectory's energy.", "known_errors": ["Against 15 barriers of small molecules on Ru, Rh, Ir and NiAl, derived from measurements (three are those of functionals that match molecular beams, one of them RPBE), the mean absolute error was 0.41 eV (46% of the mean size) in rev-vdW-DF2, 0.50 (55%) in r²SCAN+rVV10, 0.35 (39%) in optB88-vdW and 0.16 (18%) in RPBE. On average rev-vdW-DF2 put the 7 from the gas 0.56 eV (77%) too low, the 5 splittings on the surface 0.29 eV (31%) too low and the 3 recombinations 0.28 eV (22%) too high. In rev-vdW-DF2, 29 differences between them of over 0.2 eV (0.87 on average) were 58% off, and 86% had the right sign. So rev-vdW-DF2 missed our pass mark (0.2 eV and 25%, with differences under 50% off and 85% right in sign). RPBE met it. Trends between faces are barely tested. No measured case had a halogen, a precursor or a large ligand, or was on Mo or a silicide.", "A random 162 steps were searched again on PET-MAD alone, about three times as hard and from another seed. In rev-vdW-DF2 its top was over 0.1 eV lower (about 14% of a typical barrier) in 24, and that much higher in 11. Only 10 of the lower ones were converged saddles that lead to the products, and those were at most 0.5 eV lower.", "As a test of the program alone, VASP made r²SCAN+rVV10 single points on the same structures for 1099 steps of smaller fragments without spin. Its barriers differed from our DFT code's by a mean 0.004 eV (0.6% of their mean size), and by at most 0.03."], "outcome": "The top is a saddle that was converged on DFT's forces, with a negative curvature along its mode. DFT relaxations from its two sides gave the structures before and after it. Those could stop at 0.05 eV/Å, so either may be a shelf and no true minimum.", "top_above_the_reactants_eV": {"rev-vdW-DF2": 1.19, "r²SCAN+rVV10": 1.26, "optB88-vdW": 1.16, "RPBE": 1.2, "range": "0.10 eV, 8% of their mean size (0.10 eV without RPBE)"}, "top_above_the_free_molecule_eV": {"rev-vdW-DF2": -1.08, "r²SCAN+rVV10": -1.37, "optB88-vdW": -1.05, "RPBE": -0.03, "range": "1.34 eV, 152% of their mean size (0.32 eV without RPBE)", "signs": "too near zero to tell"}, "reaction_energy_eV": {"rev-vdW-DF2": 0.06, "r²SCAN+rVV10": 0.0, "optB88-vdW": 0.11, "RPBE": 0.13, "range": "0.13 eV, of values near zero (0.11 eV without RPBE)", "signs": "too near zero to tell"}, "rates": {"about": "By transition-state theory, at kT/h over the highest in free energy of the top and the two sides, with no tunnelling, diffusion or count of equivalent paths. Where two fragments meet, a constant is per site, and is to be multiplied by both coverages. The adsorbate's atoms vibrate harmonically on a rigid slab, with imaginary modes and those under 50 cm⁻¹ raised to that, which understates the entropy of what is loosely bound.", "°C": [200, 300, 400], "forward": {"rev-vdW-DF2_zero_point_change_to_the_top_eV": -0.06, "rev-vdW-DF2_prefactor_over_the_top_at_300_°C_per_s": "1.1e+13", "log10_rate_constant_per_s": {"rev-vdW-DF2": [1.0, 3.2, 4.7], "r²SCAN+rVV10": [0.2, 2.5, 4.1], "optB88-vdW": [1.3, 3.4, 4.9], "RPBE": [0.9, 3.1, 4.6], "range": [1.1, 0.9, 0.8], "range_without_RPBE": [1.1, 0.9, 0.8]}}, "backward": {"rev-vdW-DF2_zero_point_change_to_the_top_eV": 0.02, "rev-vdW-DF2_prefactor_over_the_top_at_300_°C_per_s": "2.3e+12", "log10_rate_constant_per_s": {"rev-vdW-DF2": [0.1, 2.2, 3.7], "r²SCAN+rVV10": [-1.3, 1.1, 2.7], "optB88-vdW": [1.0, 3.0, 4.4], "RPBE": [0.8, 2.8, 4.2], "range": [2.3, 1.9, 1.7], "range_without_RPBE": [2.3, 1.9, 1.7]}}, "from_the_gas": {"about": "Of an ideal gas that is trapped at every collision, and then either leaves or takes this step, on 15 sites a nm².", "collisions_per_site_and_s_at_10_Pa": [12000.0, 11000.0, 10000.0], "log10_chance_per_collision": {"rev-vdW-DF2": [0.0, 0.0, 0.0], "r²SCAN+rVV10": [0.0, 0.0, 0.0], "optB88-vdW": [0.0, 0.0, 0.0], "RPBE": [-4.9, -4.9, -4.8], "range": [4.9, 4.9, 4.8], "range_without_RPBE": [0.0, 0.0, 0.0]}}}, "in_rev-vdW-DF2": {"apart": {"CH2CO*": "C to 1 Rh; C to 2 Rh; O to 2 Rh", "CH2C*": "C to 4 Rh; C to 1 Rh", "O*": "O to 4 Rh"}, "along_the_path": {"before": {"eV_against_the_top_on_the_structures_mesh": -1.15, "parting_C4–O5_Å": 1.34, "bonded": "C to 1 Rh; C to 2 Rh; O to 2 Rh"}, "top": {"eV_against_the_top_on_the_structures_mesh": 0.0, "parting_C4–O5_Å": 2.1, "bonded": "C to 1 Rh; C to 2 Rh; O to 2 Rh"}, "after": {"eV_against_the_top_on_the_structures_mesh": -1.01, "parting_C4–O5_Å": 4.19, "bonded": "C to 1 Rh; C to 4 Rh; O to 2 Rh"}}, "at_the_top": {"bonds_to_the_slab_Å": {"C1–Rh(s)": [2.22], "C4–Rh(s)": [1.87, 2.02], "O5–Rh(s)": [1.93, 1.94]}, "own_bonds_Å": {"C1–H2": 1.09, "C1–H3": 1.09, "C1–C4": 1.39}, "bader_charge_e": -0.8, "bader_charges_e": {"C1": -0.06, "H2": 0.09, "H3": 0.07, "C4": -0.19, "O5": -0.72}, "work_function_eV": {"clean": 5.37, "with_it": 5.19}, "d_band_centre_of_the_bonded_atoms_when_clean_eV": -1.69, "largest_move_of_a_slab_atom_Å": 0.2, "wavenumbers_cm-1": "372i 153 232 275 397 424 442 512 614 860 903 1290 1403 3010 3096", "structure_Å": "C1 0.00 0.00 2.31; H2 0.81 -0.52 2.83; H3 -0.98 -0.02 2.79; C4 0.27 1.02 1.41; O5 2.38 0.93 1.40; Rh(s) -0.09 -0.52 0.16; Rh(s) -0.06 2.33 0.11; Rh(s) 2.65 -0.47 0.10; Rh(s) 2.66 2.35 0.11"}}, "notes": ["No barrier was sought between the gas and its adsorbed state."], "run_times": ["a search for a fragment's poses with the learned potential PET-MAD (85 atoms): 556 s on 16 vCPUs (AMD EPYC).", "a search for a step's saddles with the learned potential PET-MAD (85 atoms): 1,803 s on 16 vCPUs (Intel Xeon).", "rev-vdW-DF2 search for a saddle and its ends in our DFT code, with the learned potential PET-MAD choosing the steps (85 atoms): 920 s on 16 vCPUs (Intel Xeon).", "rev-vdW-DF2 relaxation of a slab in our DFT code (80 atoms): 67 s on 16 vCPUs (Intel Xeon).", "rev-vdW-DF2 single point on a slab in our DFT code, with a search for lower electronic states, 3 runs (80 to 85 atoms): 26 to 1,245 s each on 16 vCPUs (AMD EPYC, Intel Xeon).", "r²SCAN+rVV10 single point on a slab in our DFT code, with a search for lower electronic states, 2 runs (80 to 85 atoms): 209 to 309 s each on 16 vCPUs (AMD EPYC, Intel Xeon).", "optB88-vdW single point on a slab in our DFT code, with a search for lower electronic states, 2 runs (80 to 85 atoms): 98 to 129 s each on 16 vCPUs (Intel Xeon).", "RPBE single point on a slab in our DFT code, with a search for lower electronic states, 2 runs (80 to 85 atoms): 41 to 88 s each on 16 vCPUs (Intel Xeon).", "searches for saddles and their ends with a learned potential, and not DFT (85 atoms): 16 s on one shared H100.", "rev-vdW-DF2 force constants of an adsorbate by finite differences in our DFT code (85 atoms): 821 s on 16 vCPUs (AMD EPYC)."]}